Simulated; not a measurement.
{"material": "amorphous Ga₀.₉Ta₀.₁O₁.₆ on 4H-SiC", "family": "amorphous insulators on GaN and silicon carbide", "design": {"channel": "4H-SiC", "host": "Ga", "guest": "Ta", "share": 0.1, "nitrogen": 0}, "what": "one periodic stack of amorphous Ga₀.₉Ta₀.₁O₁.₆ and 4H-SiC(0001), with two interfaces", "formula": "Ga38Ta4C120H24O79Si120", "method": "Quenched from the melt with the learned potential PET-MAD, and partly relaxed in r²SCAN with the channel's inner planes held. The barriers use this stack's line-up, HSE06 edges for the channel, and dielectric-dependent PBE0 edges for the vibrating glass. The channel is two mirrored halves, whose backs are capped with hydrogen and face each other across a gap.", "check_against_measurements": {"summary": "Barriers for holes were compared with 18 photoemission values from three groups, mostly of simple oxides on GaN. A change of insulator within one group's values was 0.63 eV off, against 1.03 eV for predicting no change, but among the metal oxides alone it was hardly better than predicting no change. Barriers for electrons failed the same check (1.6 eV off, no better than no change), and oxynitrides, the interface's own dipole and the other properties are unchecked.", "properties": {"barrier for holes": {"bar": "missed, with an error in a change of 0.63 eV, where 0.5 was allowed and predicting no change gives 1.03", "least_change_taken_as_resolved": "0.65 eV"}}, "failed": {"barrier for electrons": "an error in a change of 1.63 eV, against a bar of 0.50 and 1.60 for predicting no change"}}, "known_limit": "Against 12 measured cases on GaN and SiC, ten of this method's conduction edges were within about 0.8 eV, as often high as low. MgO's was about 3 eV too low, and that of an oxide of Al and Ti 1.5 eV too high. So a change in the barrier for electrons between insulators was no better than predicting none.", "caveats": ["By our own rule, a cell is partly crystallised if its cations' strongest Bragg peak is over half a perfect crystal's. Glassy ones have 0.15 to 0.4 of it, and some lie between.", "The hybrid's gaps of these glasses can miss those of real films by about 2 eV either way. Silica's is 9.9 eV against a measured 8.9 (Afanas'ev and Stesmans, 2000), and MgO's barriers on GaN are 2.3 eV for holes and 0.1 for electrons, against a measured 1.2 and 2.8 (Supardan and colleagues, 2019)."], "quench_ps": 13.8, "partly_crystallised": false, "strongest_bragg_peak_of_the_cations": 0.289, "barriers_ev": {"electrons": -0.839, "holes": 2.701}, "r2scan_gap_at_one_k_point_ev": 1.579, "largest_force_left_ev_angstrom": 0.106, "structure_from_learned_potential": {"lattice_angstrom": [[9.228, 5.328, 0.0], [-9.228, 5.328, 0.0], [0.0, 0.0, 45.242]], "sites_fractional": [["Si", 0.9995, 0.5023, 0.6061], ["Si", 0.1661, 0.8372, 0.6058], ["Si", 0.9979, 0.0027, 0.6047], ["Si", 0.1692, 0.3377, 0.6071], ["Si", 0.3315, 0.6691, 0.6042], ["Si", 0.3327, 0.168, 0.6047], ["Si", 0.4995, 0.5071, 0.6065], ["Si", 0.671, 0.8379, 0.6068], ["Si", 0.4991, 0.9986, 0.6051], ["Si", 0.6649, 0.3351, 0.6065], ["Si", 0.8284, 0.6675, 0.6066], ["Si", 0.8295, 0.1696, 0.607], ["C", 0.165, 0.6702, 0.5919], ["C", 0.3329, 0.0009, 0.5914], ["C", 0.1667, 0.1694, 0.592], ["C", 0.3329, 0.5031, 0.5917], ["C", 0.5013, 0.8339, 0.5918], ["C", 0.4997, 0.3375, 0.5929], ["C", 0.6654, 0.6693, 0.5916], ["C", 0.8333, 0.0053, 0.5919], ["C", 0.6637, 0.1683, 0.5922], ["C", 0.8313, 0.5007, 0.5925], ["C", 0.9983, 0.8339, 0.5924], ["C", 0.9996, 0.3344, 0.593], ["Si", 0.1661, 0.6674, 0.5501], ["Si", 0.3331, 0.9999, 0.5499], ["Si", 0.1664, 0.1673, 0.5502], ["Si", 0.3334, 0.5005, 0.5501], ["Si", 0.5006, 0.8332, 0.5501], ["Si", 0.5003, 0.3344, 0.5505], ["Si", 0.6662, 0.6671, 0.5503], ["Si", 0.8332, 0.0011, 0.5503], ["Si", 0.6663, 0.1672, 0.5503], ["Si", 0.8326, 0.4999, 0.5505], ["Si", 0.9996, 0.8329, 0.5504], ["Si", 0.9999, 0.3331, 0.5508], ["C", 0.1667, 0.5, 0.5363], ["C", 0.3333, 0.8333, 0.5363], ["C", 0.1667, 1.0, 0.5363], ["C", 0.3333, 0.3333, 0.5363], ["C", 0.5, 0.6667, 0.5363], ["C", 0.5, 0.1667, 0.5363], ["C", 0.6667, 0.5, 0.5363], ["C", 0.8333, 0.8333, 0.5363], ["C", 0.6667, 1.0, 0.5363], ["C", 0.8333, 0.3333, 0.5363], ["C", 0.0, 0.6667, 0.5363], ["C", 0.0, 0.1667, 0.5363], ["Si", 0.1667, 0.5, 0.4944], ["Si", 0.3333, 0.8333, 0.4944], ["Si", 0.1667, 1.0, 0.4944], ["Si", 0.3333, 0.3333, 0.4944], ["Si", 0.5, 0.6667, 0.4944], ["Si", 0.5, 0.1667, 0.4944], ["Si", 0.6667, 0.5, 0.4944], ["Si", 0.8333, 0.8333, 0.4944], ["Si", 0.6667, 1.0, 0.4944], ["Si", 0.8333, 0.3333, 0.4944], ["Si", 0.0, 0.6667, 0.4944], ["Si", 0.0, 0.1667, 0.4944], ["C", 0.1667, 0.6667, 0.4805], ["C", 0.3333, 0.0, 0.4805], ["C", 0.1667, 0.1667, 0.4805], ["C", 0.3333, 0.5, 0.4805], ["C", 0.5, 0.8333, 0.4805], ["C", 0.5, 0.3333, 0.4805], ["C", 0.6667, 0.6667, 0.4805], ["C", 0.8333, 0.0, 0.4805], ["C", 0.6667, 0.1667, 0.4805], ["C", 0.8333, 0.5, 0.4805], ["C", 0.0, 0.8333, 0.4805], ["C", 0.0, 0.3333, 0.4805], ["Si", 0.1667, 0.6667, 0.4388], ["Si", 0.3333, 0.0, 0.4388], ["Si", 0.1667, 0.1667, 0.4388], ["Si", 0.3333, 0.5, 0.4388], ["Si", 0.5, 0.8333, 0.4388], ["Si", 0.5, 0.3333, 0.4388], ["Si", 0.6667, 0.6667, 0.4388], ["Si", 0.8333, 0.0, 0.4388], ["Si", 0.6667, 0.1667, 0.4388], ["Si", 0.8333, 0.5, 0.4388], ["Si", 0.0, 0.8333, 0.4388], ["Si", 0.0, 0.3333, 0.4388], ["C", 1.0, 0.5, 0.425], ["C", 0.1667, 0.8333, 0.425], ["C", 0.0, 0.0, 0.425], ["C", 0.1667, 0.3333, 0.425], ["C", 0.3333, 0.6667, 0.425], ["C", 0.3333, 0.1667, 0.425], ["C", 0.5, 0.5, 0.425], ["C", 0.6667, 0.8333, 0.425], ["C", 0.5, 1.0, 0.425], ["C", 0.6667, 0.3333, 0.425], ["C", 0.8333, 0.6667, 0.425], ["C", 0.8333, 0.1667, 0.425], ["Si", 1.0, 0.5, 0.3831], ["Si", 0.1667, 0.8333, 0.3831], ["Si", 0.0, 0.0, 0.3831], ["Si", 0.1667, 0.3333, 0.3831], ["Si", 0.3333, 0.6667, 0.3831], ["Si", 0.3333, 0.1667, 0.3831], ["Si", 0.5, 0.5, 0.3831], ["Si", 0.6667, 0.8333, 0.3831], ["Si", 0.5, 1.0, 0.3831], ["Si", 0.6667, 0.3333, 0.3831], ["Si", 0.8333, 0.6667, 0.3831], ["Si", 0.8333, 0.1667, 0.3831], ["C", 0.1667, 0.6667, 0.3692], ["C", 0.3333, 0.0, 0.3692], ["C", 0.1667, 0.1667, 0.3692], ["C", 0.3333, 0.5, 0.3692], ["C", 0.5, 0.8333, 0.3692], ["C", 0.5, 0.3333, 0.3692], ["C", 0.6667, 0.6667, 0.3692], ["C", 0.8333, 0.0, 0.3692], ["C", 0.6667, 0.1667, 0.3692], ["C", 0.8333, 0.5, 0.3692], ["C", 0.0, 0.8333, 0.3692], ["C", 0.0, 0.3333, 0.3692], ["H", 0.1667, 0.6667, 0.3455], ["H", 0.3333, 0.0, 0.3455], ["H", 0.1667, 0.1667, 0.3455], ["H", 0.3333, 0.5, 0.3455], ["H", 0.5, 0.8333, 0.3455], ["H", 0.5, 0.3333, 0.3455], ["H", 0.6667, 0.6667, 0.3455], ["H", 0.8333, 0.0, 0.3455], ["H", 0.6667, 0.1667, 0.3455], ["H", 0.8333, 0.5, 0.3455], ["H", 0.0, 0.8333, 0.3455], ["H", 0.0, 0.3333, 0.3455], ["Si", 0.9986, 0.5015, 0.9999], ["Si", 0.1716, 0.833, 0.9983], ["Si", 0.0043, 0.0024, 0.9994], ["Si", 0.1638, 0.334, 0.9982], ["Si", 0.3334, 0.6674, 0.9999], ["Si", 0.333, 0.1674, 0.0007], ["Si", 0.4996, 0.5011, 0.9993], ["Si", 0.6706, 0.8373, 0.9995], ["Si", 0.499, 0.0039, 0.9998], ["Si", 0.6606, 0.3339, 0.9991], ["Si", 0.832, 0.6711, 0.9996], ["Si", 0.8315, 0.1672, 0.9998], ["C", 0.1666, 0.6667, 0.0139], ["C", 0.333, 0.0004, 0.0142], ["C", 0.1676, 0.1697, 0.0133], ["C", 0.332, 0.4998, 0.0128], ["C", 0.5021, 0.8368, 0.0129], ["C", 0.4983, 0.3346, 0.0144], ["C", 0.6658, 0.6695, 0.0139], ["C", 0.8356, 0.0029, 0.0137], ["C", 0.666, 0.1693, 0.0132], ["C", 0.8296, 0.5014, 0.0126], ["C", 0.0029, 0.8336, 0.0128], ["C", 0.9976, 0.3331, 0.0137], ["Si", 0.1665, 0.6668, 0.0554], ["Si", 0.3331, 0.9996, 0.0556], ["Si", 0.1668, 0.1675, 0.0552], ["Si", 0.3328, 0.4996, 0.055], ["Si", 0.5005, 0.834, 0.0552], ["Si", 0.4999, 0.3337, 0.0557], ["Si", 0.6665, 0.6673, 0.0554], ["Si", 0.8339, 0.0006, 0.0554], ["Si", 0.6665, 0.1674, 0.0554], ["Si", 0.8323, 0.5002, 0.0551], ["Si", 0.0008, 0.8332, 0.055], ["Si", 0.9997, 0.333, 0.0553], ["C", 0.1667, 0.5, 0.0694], ["C", 0.3333, 0.8333, 0.0694], ["C", 0.1667, 1.0, 0.0694], ["C", 0.3333, 0.3333, 0.0694], ["C", 0.5, 0.6667, 0.0694], ["C", 0.5, 0.1667, 0.0694], ["C", 0.6667, 0.5, 0.0694], ["C", 0.8333, 0.8333, 0.0694], ["C", 0.6667, 1.0, 0.0694], ["C", 0.8333, 0.3333, 0.0694], ["C", 0.0, 0.6667, 0.0694], ["C", 0.0, 0.1667, 0.0694], ["Si", 0.1667, 0.5, 0.1113], ["Si", 0.3333, 0.8333, 0.1113], ["Si", 0.1667, 1.0, 0.1113], ["Si", 0.3333, 0.3333, 0.1113], ["Si", 0.5, 0.6667, 0.1113], ["Si", 0.5, 0.1667, 0.1113], ["Si", 0.6667, 0.5, 0.1113], ["Si", 0.8333, 0.8333, 0.1113], ["Si", 0.6667, 1.0, 0.1113], ["Si", 0.8333, 0.3333, 0.1113], ["Si", 0.0, 0.6667, 0.1113], ["Si", 0.0, 0.1667, 0.1113], ["C", 0.1667, 0.6667, 0.1252], ["C", 0.3333, 0.0, 0.1252], ["C", 0.1667, 0.1667, 0.1252], ["C", 0.3333, 0.5, 0.1252], ["C", 0.5, 0.8333, 0.1252], ["C", 0.5, 0.3333, 0.1252], ["C", 0.6667, 0.6667, 0.1252], ["C", 0.8333, 0.0, 0.1252], ["C", 0.6667, 0.1667, 0.1252], ["C", 0.8333, 0.5, 0.1252], ["C", 0.0, 0.8333, 0.1252], ["C", 0.0, 0.3333, 0.1252], ["Si", 0.1667, 0.6667, 0.167], ["Si", 0.3333, 0.0, 0.167], ["Si", 0.1667, 0.1667, 0.167], ["Si", 0.3333, 0.5, 0.167], ["Si", 0.5, 0.8333, 0.167], ["Si", 0.5, 0.3333, 0.167], ["Si", 0.6667, 0.6667, 0.167], ["Si", 0.8333, 0.0, 0.167], ["Si", 0.6667, 0.1667, 0.167], ["Si", 0.8333, 0.5, 0.167], ["Si", 0.0, 0.8333, 0.167], ["Si", 0.0, 0.3333, 0.167], ["C", 1.0, 0.5, 0.1808], ["C", 0.1667, 0.8333, 0.1808], ["C", 0.0, 0.0, 0.1808], ["C", 0.1667, 0.3333, 0.1808], ["C", 0.3333, 0.6667, 0.1808], ["C", 0.3333, 0.1667, 0.1808], ["C", 0.5, 0.5, 0.1808], ["C", 0.6667, 0.8333, 0.1808], ["C", 0.5, 1.0, 0.1808], ["C", 0.6667, 0.3333, 0.1808], ["C", 0.8333, 0.6667, 0.1808], ["C", 0.8333, 0.1667, 0.1808], ["Si", 1.0, 0.5, 0.2226], ["Si", 0.1667, 0.8333, 0.2226], ["Si", 0.0, 0.0, 0.2226], ["Si", 0.1667, 0.3333, 0.2226], ["Si", 0.3333, 0.6667, 0.2226], ["Si", 0.3333, 0.1667, 0.2226], ["Si", 0.5, 0.5, 0.2226], ["Si", 0.6667, 0.8333, 0.2226], ["Si", 0.5, 1.0, 0.2226], ["Si", 0.6667, 0.3333, 0.2226], ["Si", 0.8333, 0.6667, 0.2226], ["Si", 0.8333, 0.1667, 0.2226], ["C", 0.1667, 0.6667, 0.2366], ["C", 0.3333, 0.0, 0.2366], ["C", 0.1667, 0.1667, 0.2366], ["C", 0.3333, 0.5, 0.2366], ["C", 0.5, 0.8333, 0.2366], ["C", 0.5, 0.3333, 0.2366], ["C", 0.6667, 0.6667, 0.2366], ["C", 0.8333, 0.0, 0.2366], ["C", 0.6667, 0.1667, 0.2366], ["C", 0.8333, 0.5, 0.2366], ["C", 0.0, 0.8333, 0.2366], ["C", 0.0, 0.3333, 0.2366], ["H", 0.1667, 0.6667, 0.2602], ["H", 0.3333, 0.0, 0.2602], ["H", 0.1667, 0.1667, 0.2602], ["H", 0.3333, 0.5, 0.2602], ["H", 0.5, 0.8333, 0.2602], ["H", 0.5, 0.3333, 0.2602], ["H", 0.6667, 0.6667, 0.2602], ["H", 0.8333, 0.0, 0.2602], ["H", 0.6667, 0.1667, 0.2602], ["H", 0.8333, 0.5, 0.2602], ["H", 0.0, 0.8333, 0.2602], ["H", 0.0, 0.3333, 0.2602], ["Ga", 0.9512, 0.3449, 0.8307], ["O", 0.5429, 0.3185, 0.795], ["O", 0.1992, 0.8313, 0.9627], ["O", 0.1886, 0.9562, 0.7434], ["Ga", 0.1273, 0.0743, 0.7244], ["O", 0.3385, 0.7532, 0.8114], ["O", 0.5359, 0.0836, 0.8002], ["O", 0.8258, 0.1694, 0.9621], ["O", 0.6473, 0.199, 0.9118], ["O", 0.7904, 0.504, 0.9171], ["Ta", 0.3324, 0.8059, 0.9349], ["Ga", 0.8598, 0.4017, 0.6669], ["O", 0.4078, 0.7067, 0.7466], ["O", 0.4304, 0.4114, 0.8475], ["Ga", 0.9951, 0.3422, 0.9468], ["O", 0.2484, 0.211, 0.8053], ["Ga", 0.1479, 0.9979, 0.6634], ["O", 0.1901, 0.3515, 0.6426], ["Ga", 0.7026, 0.1059, 0.6772], ["O", 0.5021, 0.0157, 0.9629], ["O", 0.0052, 0.9432, 0.6931], ["O", 0.61, 0.8366, 0.8071], ["O", 0.7798, 0.7925, 0.8583], ["Ga", 0.4544, 0.3428, 0.7311], ["O", 0.7326, 0.9721, 0.6958], ["Ga", 0.7668, 0.8082, 0.8188], ["O", 0.6619, 0.3356, 0.6442], ["O", 0.2863, 0.102, 0.6945], ["O", 0.9566, 0.8852, 0.804], ["O", 0.635, 0.3278, 0.9625], ["Ga", 0.7849, 0.0095, 0.7356], ["O", 0.8638, 0.2832, 0.6967], ["Ga", 0.3822, 0.1374, 0.8086], ["O", 0.0853, 0.3882, 0.7595], ["Ta", 0.4699, 0.1697, 0.9347], ["Ga", 0.6644, 0.5524, 0.6698], ["O", 0.1466, 0.3309, 0.9623], ["O", 0.7053, 0.7083, 0.6936], ["O", 0.0541, 0.0722, 0.8576], ["Ga", 0.0736, 0.8353, 0.7753], ["O", 0.6002, 0.5838, 0.905], ["O", 0.4228, 0.6653, 0.691], ["O", 0.2615, 0.267, 0.7422], ["Ga", 0.6883, 0.0005, 0.9373], ["O", 0.8382, 0.0055, 0.9149], ["O", 0.3202, 0.6692, 0.641], ["Ga", 0.3315, 0.9713, 0.8714], ["O", 0.4453, 0.2919, 0.9099], ["O", 0.7959, 0.4279, 0.7511], ["O", 0.5419, 0.1149, 0.6906], ["Ga", 0.4358, 0.437, 0.8884], ["O", 0.8173, 0.6794, 0.963], ["Ga", 0.8228, 0.8807, 0.6721], ["O", 0.3406, 0.6807, 0.9639], ["O", 0.1447, 0.8268, 0.8554], ["Ga", 0.2133, 0.271, 0.8445], ["O", 0.3221, 0.1134, 0.8491], ["Ga", 0.3677, 0.0186, 0.7199], ["Ga", 0.4326, 0.6906, 0.7862], ["Ga", 0.3429, 0.8343, 0.6611], ["O", 0.233, 0.673, 0.9052], ["O", 0.714, 0.1182, 0.7527], ["O", 0.0031, 0.5086, 0.6418], ["O", 0.9833, 0.1292, 0.7321], ["Ga", 0.902, 0.9518, 0.8826], ["O", 0.6977, 0.8218, 0.7487], ["Ga", 0.5573, 0.6949, 0.7194], ["O", 0.8489, 0.341, 0.7972], ["O", 0.4962, 0.5165, 0.6432], ["O", 0.9789, 0.3836, 0.9072], ["O", 0.2258, 0.9456, 0.8022], ["Ga", 0.5099, 0.9262, 0.8234], ["O", 0.8175, 0.2541, 0.8588], ["Ga", 0.5143, 0.4602, 0.8111], ["O", 0.9992, 0.9993, 0.6409], ["Ga", 0.2602, 0.646, 0.718], ["O", 0.24, 0.3904, 0.8819], ["O", 0.9939, 0.4946, 0.9643], ["O", 0.0495, 0.6567, 0.7932], ["Ta", 0.7921, 0.3577, 0.8905], ["O", 0.3429, 0.1618, 0.9647], ["Ga", 0.6596, 0.5168, 0.9421], ["O", 0.1795, 0.4603, 0.6983], ["Ga", 0.1133, 0.9656, 0.8332], ["O", 0.4942, 0.9858, 0.6414], ["Ga", 0.988, 0.4891, 0.7705], ["O", 0.5638, 0.5375, 0.7414], ["O", 0.3073, 0.8347, 0.7008], ["Ga", 0.778, 0.6371, 0.8855], ["O", 0.6937, 0.8558, 0.963], ["Ga", 0.3176, 0.51, 0.6648], ["O", 0.0981, 0.3157, 0.8189], ["O", 0.9114, 0.8083, 0.9061], ["Ga", 0.8649, 0.8613, 0.9422], ["Ga", 0.1591, 0.7034, 0.8281], ["O", 0.5079, 0.3839, 0.6908], ["O", 0.7697, 0.4855, 0.863], ["Ga", 0.898, 0.585, 0.7235], ["Ga", 0.1525, 0.5023, 0.8855], ["O", 0.3413, 0.9898, 0.9128], ["O", 0.6888, 0.8532, 0.6421], ["O", 0.0814, 0.528, 0.8494], ["O", 0.1825, 0.8539, 0.6434], ["O", 0.5179, 0.8749, 0.9198], ["Ta", 0.6648, 0.2408, 0.7721], ["O", 0.3283, 0.1562, 0.6411], ["O", 0.0724, 0.5988, 0.7332], ["O", 0.4815, 0.95, 0.8607], ["O", 0.6873, 0.6263, 0.8008], ["O", 0.8126, 0.5194, 0.6887], ["Ga", 0.7276, 0.6703, 0.7614], ["Ga", 0.4774, 0.2228, 0.6697], ["O", 0.9087, 0.7279, 0.7484], ["O", 0.3818, 0.4997, 0.7914], ["O", 0.496, 0.1931, 0.7433], ["O", 0.5074, 0.5009, 0.9637], ["Ga", 0.0295, 0.3185, 0.7196], ["Ga", 0.203, 0.3276, 0.7807], ["O", 0.814, 0.6674, 0.6421], ["O", 0.8147, 0.1809, 0.643], ["O", 0.0097, 0.999, 0.964]]}, "structure_after_r2scan": {"lattice_angstrom": [[9.228, 5.328, 0.0], [-9.228, 5.328, 0.0], [0.0, 0.0, 45.242]], "sites_fractional": [["Si", 0.0016, 0.5009, 0.6061], ["Si", 0.1667, 0.8343, 0.6053], ["Si", 0.9986, 0.0009, 0.6051], ["Si", 0.1694, 0.3348, 0.6069], ["Si", 0.3327, 0.6659, 0.6045], ["Si", 0.3324, 0.1652, 0.6047], ["Si", 0.5, 0.503, 0.6065], ["Si", 0.671, 0.8359, 0.6073], ["Si", 0.4974, 0.9963, 0.6048], ["Si", 0.6635, 0.3333, 0.6063], ["Si", 0.8303, 0.6667, 0.6068], ["Si", 0.8299, 0.1693, 0.607], ["C", 0.1665, 0.6681, 0.5919], ["C", 0.3325, 0.9992, 0.5911], ["C", 0.1666, 0.1671, 0.5921], ["C", 0.3337, 0.5007, 0.5918], ["C", 0.5015, 0.8322, 0.5921], ["C", 0.4988, 0.3346, 0.5925], ["C", 0.6662, 0.6675, 0.5921], ["C", 0.8335, 0.0043, 0.5925], ["C", 0.6636, 0.1666, 0.5925], ["C", 0.8322, 0.4996, 0.593], ["C", 0.9988, 0.8325, 0.5924], ["C", 0.9998, 0.3327, 0.5929], ["Si", 0.1664, 0.667, 0.55], ["Si", 0.333, 0.9996, 0.5497], ["Si", 0.1664, 0.1668, 0.5502], ["Si", 0.3337, 0.5002, 0.5501], ["Si", 0.5007, 0.8327, 0.5502], ["Si", 0.5, 0.3338, 0.5503], ["Si", 0.6662, 0.6668, 0.5505], ["Si", 0.8333, 0.0011, 0.5505], ["Si", 0.6662, 0.1667, 0.5503], ["Si", 0.8328, 0.4997, 0.5506], ["Si", 0.9997, 0.8327, 0.5503], ["Si", 0.9998, 0.3325, 0.5507], ["C", 0.1667, 0.5, 0.5363], ["C", 0.3333, 0.8333, 0.5363], ["C", 0.1667, 1.0, 0.5363], ["C", 0.3333, 0.3333, 0.5363], ["C", 0.5, 0.6667, 0.5363], ["C", 0.5, 0.1667, 0.5363], ["C", 0.6667, 0.5, 0.5363], ["C", 0.8333, 0.8333, 0.5363], ["C", 0.6667, 1.0, 0.5363], ["C", 0.8333, 0.3333, 0.5363], ["C", 0.0, 0.6667, 0.5363], ["C", 0.0, 0.1667, 0.5363], ["Si", 0.1667, 0.5, 0.4944], ["Si", 0.3333, 0.8333, 0.4944], ["Si", 0.1667, 1.0, 0.4944], ["Si", 0.3333, 0.3333, 0.4944], ["Si", 0.5, 0.6667, 0.4944], ["Si", 0.5, 0.1667, 0.4944], ["Si", 0.6667, 0.5, 0.4944], ["Si", 0.8333, 0.8333, 0.4944], ["Si", 0.6667, 1.0, 0.4944], ["Si", 0.8333, 0.3333, 0.4944], ["Si", 0.0, 0.6667, 0.4944], ["Si", 0.0, 0.1667, 0.4944], ["C", 0.1667, 0.6667, 0.4805], ["C", 0.3333, 0.0, 0.4805], ["C", 0.1667, 0.1667, 0.4805], ["C", 0.3333, 0.5, 0.4805], ["C", 0.5, 0.8333, 0.4805], ["C", 0.5, 0.3333, 0.4805], ["C", 0.6667, 0.6667, 0.4805], ["C", 0.8333, 0.0, 0.4805], ["C", 0.6667, 0.1667, 0.4805], ["C", 0.8333, 0.5, 0.4805], ["C", 0.0, 0.8333, 0.4805], ["C", 0.0, 0.3333, 0.4805], ["Si", 0.1667, 0.6667, 0.4388], ["Si", 0.3333, 0.0, 0.4388], ["Si", 0.1667, 0.1667, 0.4388], ["Si", 0.3333, 0.5, 0.4388], ["Si", 0.5, 0.8333, 0.4388], ["Si", 0.5, 0.3333, 0.4388], ["Si", 0.6667, 0.6667, 0.4388], ["Si", 0.8333, 0.0, 0.4388], ["Si", 0.6667, 0.1667, 0.4388], ["Si", 0.8333, 0.5, 0.4388], ["Si", 0.0, 0.8333, 0.4388], ["Si", 0.0, 0.3333, 0.4388], ["C", 1.0, 0.5, 0.425], ["C", 0.1667, 0.8333, 0.425], ["C", 0.0, 0.0, 0.425], ["C", 0.1667, 0.3333, 0.425], ["C", 0.3333, 0.6667, 0.425], ["C", 0.3333, 0.1667, 0.425], ["C", 0.5, 0.5, 0.425], ["C", 0.6667, 0.8333, 0.425], ["C", 0.5, 1.0, 0.425], ["C", 0.6667, 0.3333, 0.425], ["C", 0.8333, 0.6667, 0.425], ["C", 0.8333, 0.1667, 0.425], ["Si", 1.0, 0.5, 0.3831], ["Si", 0.1667, 0.8333, 0.3831], ["Si", 0.0, 0.0, 0.3831], ["Si", 0.1667, 0.3333, 0.3831], ["Si", 0.3333, 0.6667, 0.3831], ["Si", 0.3333, 0.1667, 0.3831], ["Si", 0.5, 0.5, 0.3831], ["Si", 0.6667, 0.8333, 0.3831], ["Si", 0.5, 1.0, 0.3831], ["Si", 0.6667, 0.3333, 0.3831], ["Si", 0.8333, 0.6667, 0.3831], ["Si", 0.8333, 0.1667, 0.3831], ["C", 0.1667, 0.6667, 0.3692], ["C", 0.3333, 0.0, 0.3692], ["C", 0.1667, 0.1667, 0.3692], ["C", 0.3333, 0.5, 0.3692], ["C", 0.5, 0.8333, 0.3692], ["C", 0.5, 0.3333, 0.3692], ["C", 0.6667, 0.6667, 0.3692], ["C", 0.8333, 0.0, 0.3692], ["C", 0.6667, 0.1667, 0.3692], ["C", 0.8333, 0.5, 0.3692], ["C", 0.0, 0.8333, 0.3692], ["C", 0.0, 0.3333, 0.3692], ["H", 0.1667, 0.6667, 0.3455], ["H", 0.3333, 0.0, 0.3455], ["H", 0.1667, 0.1667, 0.3455], ["H", 0.3333, 0.5, 0.3455], ["H", 0.5, 0.8333, 0.3455], ["H", 0.5, 0.3333, 0.3455], ["H", 0.6667, 0.6667, 0.3455], ["H", 0.8333, 0.0, 0.3455], ["H", 0.6667, 0.1667, 0.3455], ["H", 0.8333, 0.5, 0.3455], ["H", 0.0, 0.8333, 0.3455], ["H", 0.0, 0.3333, 0.3455], ["Si", 0.9988, 0.4991, 1.0], ["Si", 0.1722, 0.8307, 0.9984], ["Si", 0.0043, 0.0001, 0.9995], ["Si", 0.1652, 0.3322, 0.9987], ["Si", 0.334, 0.6647, 0.0005], ["Si", 0.333, 0.1648, 0.0009], ["Si", 0.5008, 0.4989, 0.9992], ["Si", 0.6712, 0.835, 0.9998], ["Si", 0.4988, 0.0008, 0.0002], ["Si", 0.6611, 0.3308, 0.9995], ["Si", 0.8324, 0.6683, 0.9999], ["Si", 0.8318, 0.1642, 0.0], ["C", 0.1667, 0.6643, 0.0139], ["C", 0.3329, 0.9984, 0.0142], ["C", 0.1678, 0.1674, 0.0133], ["C", 0.3334, 0.4979, 0.013], ["C", 0.5024, 0.8346, 0.013], ["C", 0.4985, 0.3322, 0.0144], ["C", 0.6664, 0.6674, 0.0139], ["C", 0.8361, 0.0009, 0.0138], ["C", 0.6664, 0.1667, 0.0132], ["C", 0.8301, 0.4991, 0.0126], ["C", 0.0033, 0.8316, 0.0127], ["C", 0.998, 0.3311, 0.0137], ["Si", 0.1665, 0.6663, 0.0554], ["Si", 0.3329, 0.9993, 0.0556], ["Si", 0.1668, 0.167, 0.0553], ["Si", 0.3332, 0.4992, 0.0551], ["Si", 0.5007, 0.8337, 0.0553], ["Si", 0.4997, 0.3332, 0.0557], ["Si", 0.6664, 0.6669, 0.0555], ["Si", 0.834, 0.0003, 0.0555], ["Si", 0.6666, 0.1668, 0.0554], ["Si", 0.8323, 0.4997, 0.0551], ["Si", 0.0009, 0.8327, 0.055], ["Si", 0.9996, 0.3326, 0.0554], ["C", 0.1667, 0.5, 0.0694], ["C", 0.3333, 0.8333, 0.0694], ["C", 0.1667, 1.0, 0.0694], ["C", 0.3333, 0.3333, 0.0694], ["C", 0.5, 0.6667, 0.0694], ["C", 0.5, 0.1667, 0.0694], ["C", 0.6667, 0.5, 0.0694], ["C", 0.8333, 0.8333, 0.0694], ["C", 0.6667, 1.0, 0.0694], ["C", 0.8333, 0.3333, 0.0694], ["C", 0.0, 0.6667, 0.0694], ["C", 0.0, 0.1667, 0.0694], ["Si", 0.1667, 0.5, 0.1113], ["Si", 0.3333, 0.8333, 0.1113], ["Si", 0.1667, 1.0, 0.1113], ["Si", 0.3333, 0.3333, 0.1113], ["Si", 0.5, 0.6667, 0.1113], ["Si", 0.5, 0.1667, 0.1113], ["Si", 0.6667, 0.5, 0.1113], ["Si", 0.8333, 0.8333, 0.1113], ["Si", 0.6667, 1.0, 0.1113], ["Si", 0.8333, 0.3333, 0.1113], ["Si", 0.0, 0.6667, 0.1113], ["Si", 0.0, 0.1667, 0.1113], ["C", 0.1667, 0.6667, 0.1252], ["C", 0.3333, 0.0, 0.1252], ["C", 0.1667, 0.1667, 0.1252], ["C", 0.3333, 0.5, 0.1252], ["C", 0.5, 0.8333, 0.1252], ["C", 0.5, 0.3333, 0.1252], ["C", 0.6667, 0.6667, 0.1252], ["C", 0.8333, 0.0, 0.1252], ["C", 0.6667, 0.1667, 0.1252], ["C", 0.8333, 0.5, 0.1252], ["C", 0.0, 0.8333, 0.1252], ["C", 0.0, 0.3333, 0.1252], ["Si", 0.1667, 0.6667, 0.167], ["Si", 0.3333, 0.0, 0.167], ["Si", 0.1667, 0.1667, 0.167], ["Si", 0.3333, 0.5, 0.167], ["Si", 0.5, 0.8333, 0.167], ["Si", 0.5, 0.3333, 0.167], ["Si", 0.6667, 0.6667, 0.167], ["Si", 0.8333, 0.0, 0.167], ["Si", 0.6667, 0.1667, 0.167], ["Si", 0.8333, 0.5, 0.167], ["Si", 0.0, 0.8333, 0.167], ["Si", 0.0, 0.3333, 0.167], ["C", 1.0, 0.5, 0.1808], ["C", 0.1667, 0.8333, 0.1808], ["C", 0.0, 0.0, 0.1808], ["C", 0.1667, 0.3333, 0.1808], ["C", 0.3333, 0.6667, 0.1808], ["C", 0.3333, 0.1667, 0.1808], ["C", 0.5, 0.5, 0.1808], ["C", 0.6667, 0.8333, 0.1808], ["C", 0.5, 1.0, 0.1808], ["C", 0.6667, 0.3333, 0.1808], ["C", 0.8333, 0.6667, 0.1808], ["C", 0.8333, 0.1667, 0.1808], ["Si", 1.0, 0.5, 0.2226], ["Si", 0.1667, 0.8333, 0.2226], ["Si", 0.0, 0.0, 0.2226], ["Si", 0.1667, 0.3333, 0.2226], ["Si", 0.3333, 0.6667, 0.2226], ["Si", 0.3333, 0.1667, 0.2226], ["Si", 0.5, 0.5, 0.2226], ["Si", 0.6667, 0.8333, 0.2226], ["Si", 0.5, 1.0, 0.2226], ["Si", 0.6667, 0.3333, 0.2226], ["Si", 0.8333, 0.6667, 0.2226], ["Si", 0.8333, 0.1667, 0.2226], ["C", 0.1667, 0.6667, 0.2366], ["C", 0.3333, 0.0, 0.2366], ["C", 0.1667, 0.1667, 0.2366], ["C", 0.3333, 0.5, 0.2366], ["C", 0.5, 0.8333, 0.2366], ["C", 0.5, 0.3333, 0.2366], ["C", 0.6667, 0.6667, 0.2366], ["C", 0.8333, 0.0, 0.2366], ["C", 0.6667, 0.1667, 0.2366], ["C", 0.8333, 0.5, 0.2366], ["C", 0.0, 0.8333, 0.2366], ["C", 0.0, 0.3333, 0.2366], ["H", 0.1667, 0.6667, 0.2602], ["H", 0.3333, 0.0, 0.2602], ["H", 0.1667, 0.1667, 0.2602], ["H", 0.3333, 0.5, 0.2602], ["H", 0.5, 0.8333, 0.2602], ["H", 0.5, 0.3333, 0.2602], ["H", 0.6667, 0.6667, 0.2602], ["H", 0.8333, 0.0, 0.2602], ["H", 0.6667, 0.1667, 0.2602], ["H", 0.8333, 0.5, 0.2602], ["H", 0.0, 0.8333, 0.2602], ["H", 0.0, 0.3333, 0.2602], ["Ga", 0.9606, 0.3314, 0.8312], ["O", 0.5519, 0.2972, 0.7955], ["O", 0.2019, 0.8271, 0.9628], ["O", 0.1971, 0.9353, 0.7432], ["Ga", 0.1352, 0.051, 0.7241], ["O", 0.3492, 0.7318, 0.8119], ["O", 0.548, 0.0633, 0.8004], ["O", 0.8276, 0.1645, 0.962], ["O", 0.6527, 0.1894, 0.9122], ["O", 0.7954, 0.493, 0.9174], ["Ta", 0.3345, 0.7989, 0.9357], ["Ga", 0.883, 0.3797, 0.6668], ["O", 0.4171, 0.6858, 0.7468], ["O", 0.4357, 0.3933, 0.8478], ["Ga", 0.9976, 0.3378, 0.9478], ["O", 0.2548, 0.1894, 0.806], ["Ga", 0.1521, 0.9911, 0.6626], ["O", 0.1892, 0.3452, 0.6425], ["Ga", 0.7152, 0.0897, 0.6791], ["O", 0.5003, 0.0107, 0.9632], ["O", 0.0116, 0.9238, 0.6926], ["O", 0.6207, 0.8155, 0.8074], ["O", 0.7936, 0.7816, 0.8581], ["Ga", 0.4632, 0.3216, 0.7308], ["O", 0.742, 0.9516, 0.6964], ["Ga", 0.7784, 0.7878, 0.8185], ["O", 0.6557, 0.3343, 0.6437], ["O", 0.2946, 0.0824, 0.6944], ["O", 0.9681, 0.8657, 0.8038], ["O", 0.6355, 0.3216, 0.9626], ["Ga", 0.7956, 0.9867, 0.7359], ["O", 0.8806, 0.2628, 0.698], ["Ga", 0.3927, 0.117, 0.8085], ["O", 0.0956, 0.3668, 0.76], ["Ta", 0.4712, 0.1614, 0.9357], ["Ga", 0.6741, 0.5256, 0.669], ["O", 0.1506, 0.3298, 0.9627], ["O", 0.7112, 0.6825, 0.6932], ["O", 0.0679, 0.0588, 0.858], ["Ga", 0.0834, 0.8144, 0.775], ["O", 0.6086, 0.5747, 0.9048], ["O", 0.4326, 0.6468, 0.6916], ["O", 0.2711, 0.2456, 0.7424], ["Ga", 0.6949, 0.9955, 0.9369], ["O", 0.8407, 0.9933, 0.9142], ["O", 0.3256, 0.6627, 0.6415], ["Ga", 0.3426, 0.9541, 0.8718], ["O", 0.4503, 0.2829, 0.9099], ["O", 0.8063, 0.4073, 0.7508], ["O", 0.555, 0.1017, 0.6909], ["Ga", 0.4431, 0.4278, 0.8885], ["O", 0.8194, 0.6738, 0.9631], ["Ga", 0.8246, 0.8521, 0.6705], ["O", 0.3427, 0.675, 0.9644], ["O", 0.1549, 0.8109, 0.8551], ["Ga", 0.2207, 0.257, 0.845], ["O", 0.3348, 0.0939, 0.8487], ["Ga", 0.3772, 0.0001, 0.7195], ["Ga", 0.4422, 0.6696, 0.7863], ["Ga", 0.3407, 0.8251, 0.6602], ["O", 0.2366, 0.6643, 0.9057], ["O", 0.7251, 0.096, 0.7534], ["O", 0.0123, 0.5064, 0.6418], ["O", 0.9943, 0.1061, 0.7333], ["Ga", 0.9119, 0.941, 0.8827], ["O", 0.7089, 0.7989, 0.7488], ["Ga", 0.5676, 0.6726, 0.7193], ["O", 0.8577, 0.3209, 0.7973], ["O", 0.498, 0.5055, 0.6434], ["O", 0.9846, 0.3748, 0.9077], ["O", 0.2366, 0.9261, 0.8017], ["Ga", 0.5207, 0.9047, 0.8236], ["O", 0.8262, 0.2439, 0.8594], ["Ga", 0.5234, 0.4392, 0.8116], ["O", 0.001, 0.9947, 0.6413], ["Ga", 0.2726, 0.6282, 0.7177], ["O", 0.248, 0.3821, 0.8823], ["O", 0.9932, 0.4895, 0.9643], ["O", 0.0617, 0.6371, 0.7927], ["Ta", 0.7974, 0.3467, 0.891], ["O", 0.343, 0.1565, 0.9646], ["Ga", 0.6638, 0.5091, 0.9426], ["O", 0.1913, 0.4401, 0.6988], ["Ga", 0.1266, 0.9518, 0.833], ["O", 0.4868, 0.9839, 0.6411], ["Ga", 0.9978, 0.4687, 0.7701], ["O", 0.5723, 0.5152, 0.7416], ["O", 0.3166, 0.8179, 0.7005], ["Ga", 0.7884, 0.627, 0.8861], ["O", 0.6964, 0.852, 0.9631], ["Ga", 0.3276, 0.4986, 0.6641], ["O", 0.1058, 0.2988, 0.8194], ["O", 0.9187, 0.7997, 0.9069], ["Ga", 0.8674, 0.855, 0.9426], ["Ga", 0.1701, 0.6879, 0.8279], ["O", 0.5164, 0.3625, 0.6909], ["O", 0.7768, 0.475, 0.8631], ["Ga", 0.9083, 0.5629, 0.7227], ["Ga", 0.1592, 0.4927, 0.8865], ["O", 0.3455, 0.9821, 0.9127], ["O", 0.6901, 0.8509, 0.6427], ["O", 0.0908, 0.5142, 0.8497], ["O", 0.1815, 0.8449, 0.643], ["O", 0.5209, 0.8691, 0.9208], ["Ta", 0.675, 0.2192, 0.7721], ["O", 0.3281, 0.1503, 0.6414], ["O", 0.0838, 0.5787, 0.7328], ["O", 0.4898, 0.9287, 0.8608], ["O", 0.6969, 0.6048, 0.8012], ["O", 0.8258, 0.4952, 0.6876], ["Ga", 0.7368, 0.6457, 0.7615], ["Ga", 0.4844, 0.2032, 0.6685], ["O", 0.9179, 0.7039, 0.7484], ["O", 0.3914, 0.4785, 0.7915], ["O", 0.5052, 0.1722, 0.7436], ["O", 0.5112, 0.497, 0.9636], ["Ga", 0.0456, 0.2967, 0.7204], ["Ga", 0.2129, 0.3062, 0.7809], ["O", 0.8195, 0.669, 0.6429], ["O", 0.8168, 0.1865, 0.644], ["O", 0.0101, 0.9963, 0.964]]}, "definitions": "The barrier for holes is the channel's valence edge less the insulator's, and that for electrons is the insulator's conduction edge less the channel's. By our own rule, the glass's valence edge passes over one filled level for every 20 anions, which in oxides usually puts it 0.2 to 0.7 eV under the highest, and with nitrogen can put it further. Its conduction edge passes over up to as many empty levels that are spread over fewer than ten atoms.", "run_times": ["r²SCAN and HSE06 on the channel's crystal (8 atoms): 8 s on 16 vCPUs (Intel Xeon).", "melt, quench and vibrations of the glass with PET-MAD, 6 runs (120 atoms): 2,611 to 5,065 s each on 4 vCPUs (AMD EPYC).", "r²SCAN relaxation of the glass in the DFT code, 6 runs (120 atoms): 136 to 478 s each on 16 vCPUs (AMD EPYC, Intel Xeon).", "levels of the glass in the DFT code, once with HSE06 and twice with dielectric-dependent PBE0, 6 runs (120 atoms): 366 to 683 s each on 16 vCPUs (AMD EPYC).", "melt and quench of the insulator on the channel with PET-MAD, 10 runs (289 atoms): 728 to 1,948 s each on 16 vCPUs (AMD EPYC, Intel Xeon).", "r²SCAN relaxation of the stack in the DFT code, 10 runs (385 atoms): 192 to 525 s each on 16 vCPUs (AMD EPYC, Intel Xeon)."]}